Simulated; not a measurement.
{"formula": "CaPdPtSi2", "space_group": "I-4m2", "property": "orbital make-up of the electronic states", "method": {"name": "r²SCAN, with Löwdin's projections of the states", "program": "our DFT code", "known_error": "In our tests on 61 crystals, our DFT code and VASP agreed within 0.05 eV on a centre and 1 point on a share nine times in ten, but another choice of orbitals often changes a share by 10 to 60% of itself, and typically moves a centre by 0.1 eV, or by 0.3 for an early metal's d and 0.7 for a metal's p."}, "notes": ["Our DFT code projects the states on free atoms' orbitals, made orthogonal by Löwdin's method, and our own script averages over energy, so counts and shares are approximate.", "A shell's centre is the mean energy of the middle 80% of its filled states, over all its element's atoms, and its marks are the means around their 10% and 90% points. Its count includes its share of the bonds, so a formally empty shell has one too.", "Energies are from the Fermi level, and states are counted down to −12 eV, or −17 for Si 3p. A shell may have gaps between its marks, so its centre is a mean and needn't be a level. Weight in a distant band can pull a mark far out, and the centre too.", "Densities of states are of both spins, and are converged to about 5%, except beside narrow peaks and in dips. Those at the Fermi level are averaged over about 0.1 eV, so beside a steep edge they take in its tail.", "The rest of the states lies in shells that aren't named, such as most elements' outer s, or in no orbital, as between the atoms. Most metals' empty p shells aren't projected on, so their neighbours' counts and shares take in part of that weight.", "The empty d shell of Ca is projected on for the shares, and not for the counts.", "The d shell of Ca is wide enough to take in part of the neighbours' states, so its weight at the Fermi level can be too high.", "These states are calculated without spin–orbit coupling, which would split Pt 5d."], "values": {"filled_shells": {"Pd 4d": {"electrons_per_atom": 9.3, "centre_eV": -4.04, "lower_mark_eV": -6.0, "upper_mark_eV": -2.2}, "Pt 5d": {"electrons_per_atom": 9.1, "centre_eV": -4.27, "lower_mark_eV": -6.2, "upper_mark_eV": -2.1}, "Si 3p": {"electrons_per_atom": 3.1, "centre_eV": -3.88, "lower_mark_eV": -7.0, "upper_mark_eV": -0.6}}, "states_at_the_fermi_level_per_eV_per_atom": 0.49, "mean_states_per_eV_per_atom_in_ranges_from_the_fermi_level": {"−1.5 to 0 eV": 0.47, "−0.3 to 0 eV": 0.48, "0 to 0.3 eV": 0.48, "0 to 1.5 eV": 0.36}, "shares_at_the_fermi_level_percent": {"Si 3p": 37, "Pt 5d": 19, "Ca 3d": 16, "Pd 4d": 14, "the rest": 14}, "states_at_the_fermi_level_per_eV_per_atom_of_its_element": {"Ca 3d": 0.39, "Pd 4d": 0.35, "Pt 5d": 0.46, "Si 3p": 0.46}}, "structure": {"cell": {"a": 4.196, "c": 9.862}, "sites": [["Ca", "2a", 0, 0, 0], ["Pd", "2c", 0, 0.5, 0.25], ["Pt", "2d", 0, 0.5, 0.75], ["Si", "4e", 0, 0, 0.3779]], "relaxed_in": "r²SCAN", "starting_structure": "a calculated one from the Alexandria database"}, "ground_state": {"method": "r²SCAN", "program": "our DFT code", "energy_above_hull_meV_per_atom": 19, "magnetic_order": "none"}, "notes_on_the_results": {"notes": ["Within 1.5 eV of the Fermi level the density of states, per eV and atom and averaged over about 0.1 eV, is highest (0.57) at −1.45 eV. It stays above half of that from −1.68 to +0.93 eV, which reaches beyond those 1.5 eV. Within 1.5 eV of the Fermi level it is lowest (0.27) at +1.35 eV."]}, "run_times": {"this_property": ["Our DFT code, r²SCAN single point with density of states, 2 runs (5 atoms, 9×9×9 k-mesh, 17×17×17 k-mesh for the density of states): 36 to 48 s each on 4 vCPUs (AMD EPYC).", "Of these, the runs added for the analysis of the shells (methods run: r²SCAN) used 3.2 vCPU-minutes.", "Of these, the runs added for the analysis of the Fermi level (methods run: r²SCAN) used 2.4 vCPU-minutes.", "A calculation may also rest on runs that weren't added for it."]}}